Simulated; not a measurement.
{"formula": "KCuHgCl5", "space_group": "C2/c", "property": "relaxed structure and formation energy", "method": {"name": "r²SCAN+U+rVV10 (U = 3 eV on Cu)", "program": "dft", "known_error": "On oxides, oxysalts and halides of mono- and divalent Cu in our tests, each left out of the fit of its elements' energies, it missed measured formation enthalpies by 0.02 eV per atom on average. Its competing phases and elements may have used any of our builds. Put on one zero, their energies agreed within 0.13 meV per atom in nine of ten, but about one magnetic run in fifty ended in another state."}, "notes": ["A learned potential took the relaxation's first steps, and DFT finished it. No distortion of lower symmetry was looked for, except any that an order of spins or orbitals brings, so the crystal may be unstable against one.", "The values with spin–orbit coupling rest on a further run, with no atom moved and the spins started along c. All the others leave it out.", "The hull is built from a list of measured and predicted phases of these elements, in the same method. Most of those were relaxed by a learned potential and then loosely by DFT, which in a few left the potential's cell as it was.", "The energies of the metals with a U, and of O₂, F₂ and Cl₂, each have a shift that is fitted to measured formation enthalpies.", "A label such as Cl1 counts that element's sites, in the structure's order.", "The formation energy is relative to bcc K, Cu's fitted energy, solid Hg and Cl₂'s fitted energy.", "Our list of phases has no other structure of this formula, so none was compared.", "In our tests on five chlorides and bromides, the gap in r²SCAN with a U was up to 1.5 eV too narrow.", "r²SCAN+U+rVV10 can choose the wrong magnetic order, or give one to a crystal that really has none."], "caution": "Some of these results are doubtful; see the notes after them.", "values": {"formation_energy_eV_per_atom": -1.082, "energy_above_hull_meV_per_atom": 70, "band_gap_eV": 0.9, "gap_is_direct": false, "least_direct_gap_eV": 0.97, "density_g_per_cm3": 3.79, "volume_Å3_per_atom": 26.31, "magnetic_order": "antiferromagnetic", "kind_of_order_is_decided_in_this_method": true, "net_moment_μB_per_formula_unit": 0.0, "formation_energy_with_spin_orbit_eV_per_atom": -1.078, "band_gap_with_spin_orbit_eV": 0.86, "dimensions_of_bonding": 3, "is_polar": false, "nearest_neighbours_Å": {"Cu–Cl": 2.25, "Hg–Cl": 2.51, "K–Cl": 3.14}, "neighbours": {"K": "9 Cl at 3.14 to 3.68 Å", "Cu": "4 Cl at 2.25 Å [CuCl₄, with angles of 98, 102, 104 and 130°]", "Hg": "6 Cl (2 at 2.51, 2 at 2.75 and 2 at 2.77 Å) [HgCl₆ octahedron, uneven bonds, angles 80 to 100°]", "Cl1": "2 Hg at 2.51 Å (130° apart) and 1 K at 3.15 Å", "Cl2": "1 Cu at 2.25 Å, 1 Hg at 2.77 Å (Cu–Cl–Hg 132°) and 2 K at 3.14 and 3.42 Å", "Cl3": "1 Cu at 2.25 Å, 1 Hg at 2.75 Å (Cu–Cl–Hg 123°) and 2 K at 3.16 and 3.68 Å"}, "lowest_mixture_of_other_formulas": [{"formula": "KHgCl3", "space_group": "Pnma", "share_of_atoms": 0.625, "formation_energy_eV_per_atom": -1.391, "structure_is_by_analogy": true}, {"formula": "CuCl2", "space_group": "C2/m", "share_of_atoms": 0.375, "formation_energy_eV_per_atom": -0.754, "structure_is_from": "the Materials Project"}], "energy_above_that_mixture_meV_per_atom": 70}, "structure": {"cell": {"a": 8.148, "b": 12.247, "c": 9.123, "beta": 112.37}, "sites": [["K", "4e", 0, 0.3435, 0.25], ["Cu", "4e", 0, 0.6753, 0.25], ["Hg", "4a", 0, 0, 0], ["Cl", "4e", 0, 0.0865, 0.25], ["Cl", "8f", 0.0931, 0.2121, 0.6031], ["Cl", "8f", 0.1562, 0.4408, 0.9439]], "relaxed_in": "r²SCAN+U+rVV10 (U = 3 eV on Cu)", "before_relaxation": {"source": "a calculated one from the Alexandria database", "space_group": "C2/c", "cell": {"a": 8.377, "b": 12.344, "c": 9.508, "beta": 112.22}, "sites": [["K", "4e", 0, 0.3388, 0.25], ["Cu", "4e", 0, 0.6769, 0.25], ["Hg", "4a", 0, 0, 0], ["Cl", "4e", 0, 0.0804, 0.25], ["Cl", "8f", 0.0857, 0.2112, 0.6015], ["Cl", "8f", 0.1529, 0.4416, 0.932]]}}, "notes_on_the_results": {"notes": ["Through its 4 Cl, Cu shares corners with 4 Hg. Through its 6 Cl, Hg shares corners with 4 Cu and 2 Hg (Hg–Cl–Hg 130°). That count leaves out K.", "Occupations of the d shells' natural orbitals, out of 1 for each spin, with U = 3 eV on Cu: Cu, majority 1.00 × 3, 0.99 × 2 and minority 1.00 × 3, 0.99, 0.44.", "The electrons with a U may settle in several states, and this is the lowest that a search found in this cell.", "The band gap is indirect, from a point near k = (0.54, 0.09, 0.05) to a point near k = (0.75, 0, −0.36). At their nearest, the two edges' k-points lie 0.30 Å⁻¹ apart. The least direct gap lies at a point near k = (0.52, 0, −0.05). Here k is in the reciprocal axes of the conventional cell."]}, "run_times": {"relaxation_and_ground_state": ["The learned potential PET-MAD, first guess at the structure, which DFT may not use (16 atoms): 15 s on 4 vCPUs (AMD EPYC).", "r²SCAN+U+rVV10 single point, 17 runs (spin-polarised): from 9 s (16 atoms, 3×3×3 k-mesh) to 52 s (16 atoms, 100 k-points) on 16 vCPUs (Intel Xeon), summing to 7.6 min.", "r²SCAN+U+rVV10 single point, 3 runs (16 atoms, light settings): from 21 s (48 k-points) to 29 s (16 k-points, spin-polarised) on 4 vCPUs (Intel Xeon), summing to 79 s.", "r²SCAN+U+rVV10 search for the lowest filling of the orbitals, 2 runs (16 atoms, 9 k-points, spin-polarised, light settings): 58 s to 4.1 min each on 4 vCPUs (Intel Xeon).", "r²SCAN+U+rVV10 relaxation (16 atoms, 48 k-points, spin-polarised, 6 steps): 36 s on 16 vCPUs (Intel Xeon).", "r²SCAN+U+rVV10 single point with band energies, 4 runs (16 atoms, spin-polarised): from 30 s (30 k-points, bands at 14 k-points) to 80 s (100 k-points, bands at 120 k-points) on 16 vCPUs (Intel Xeon), summing to 3.9 min.", "r²SCAN+U+rVV10+SOC single point with band energies (16 atoms, 30 k-points, bands at 14 k-points): 57 s on 16 vCPUs (Intel Xeon).", "Together these used 3.9 vCPU-hours."]}}